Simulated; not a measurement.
{"formula": "La3InTe2", "space_group": "Immm", "property": "orbital make-up of the electronic states", "method": {"name": "r²SCAN+rVV10, with Löwdin's projections of the states", "program": "our DFT code", "known_error": "In our tests on 61 crystals, our DFT code and VASP agreed within 0.05 eV on a centre and 1 point on a share nine times in ten, but another choice of orbitals often changes a share by 10 to 60% of itself, and typically moves a centre by 0.1 eV, or by 0.3 for an early metal's d and 0.7 for a metal's p."}, "notes": ["Our DFT code projects the states on free atoms' orbitals, made orthogonal by Löwdin's method, and our own script averages over energy, so counts and shares are approximate.", "A shell's centre is the mean energy of the middle 80% of its filled states, over all its element's atoms, and its marks are the means around their 10% and 90% points. Its count includes its share of the bonds, so a formally empty shell has one too.", "Energies are from the Fermi level, and states are counted down to −12 eV, or −17 for La 5d, In 5s, In 5p, Te 5s and Te 5p. A shell may have gaps between its marks, so its centre is a mean and needn't be a level. Weight in a distant band can pull a mark far out, and the centre too.", "Densities of states are of both spins, and are converged to about 5%, except beside narrow peaks and in dips. Those at the Fermi level are averaged over about 0.1 eV, so beside a steep edge they take in its tail.", "The rest of the states lies in shells that aren't named, such as most elements' outer s, or in no orbital, as between the atoms. Most metals' empty p shells aren't projected on, so their neighbours' counts and shares take in part of that weight.", "The d shell of La is wide enough to take in part of the neighbours' states, so its weight in the filled states and at the Fermi level can be too high.", "The f shell of La is empty in the free atom, so its count is mixed in from other states, and its weight in the filled states and at the Fermi level depends much on the projection.", "These states are calculated without spin–orbit coupling, which would split In 5p and Te 5p."], "values": {"filled_shells": {"La 5d": {"electrons_per_atom": 2.1, "centre_eV": -2.3, "lower_mark_eV": null, "upper_mark_eV": -0.4}, "La 4f": {"electrons_per_atom": 0.1, "centre_eV": -1.94, "lower_mark_eV": -4.4, "upper_mark_eV": -0.2}, "In 5s": {"electrons_per_atom": 1.3, "centre_eV": -5.03, "lower_mark_eV": -5.5, "upper_mark_eV": -3.8}, "In 5p": {"electrons_per_atom": 2.2, "centre_eV": -0.81, "lower_mark_eV": -2.2, "upper_mark_eV": -0.3}, "Te 5s": {"electrons_per_atom": 1.6, "centre_eV": -11.87, "lower_mark_eV": -12.1, "upper_mark_eV": -11.7}, "Te 5p": {"electrons_per_atom": 4.4, "centre_eV": -3.6, "lower_mark_eV": -4.3, "upper_mark_eV": -3.0}}, "states_at_the_fermi_level_per_eV_per_atom": 0.3, "mean_states_per_eV_per_atom_in_ranges_from_the_fermi_level": {"−1.5 to 0 eV": 0.67, "−0.3 to 0 eV": 0.35, "0 to 0.3 eV": 0.38, "0 to 1.5 eV": 0.96}, "shares_at_the_fermi_level_percent": {"La 5d": 57, "In 5p": 25, "La 4f": 10, "Te 5p": 4, "the rest": 4}, "states_at_the_fermi_level_per_eV_per_atom_of_its_element": {"La 5d": 0.34, "La 4f": 0.058, "In 5s": 0.002, "In 5p": 0.45, "Te 5s": 0.003, "Te 5p": 0.039}}, "structure": {"cell": {"a": 4.497, "b": 6.496, "c": 14.111}, "sites": [["La", "2a", 0, 0, 0], ["La", "4i", 0, 0, 0.3338], ["In", "2d", 0.5, 0, 0.5], ["Te", "4j", 0.5, 0, 0.1677]], "relaxed_in": "r²SCAN+rVV10", "starting_structure": "a calculated one from the Alexandria database"}, "ground_state": {"method": "r²SCAN+rVV10", "program": "our DFT code", "energy_above_hull_meV_per_atom": 26, "magnetic_order": "none"}, "notes_on_the_results": {"notes": ["Part of La 5d lies far down, among the s bands, which pull its lower mark down to −6.8 eV, so that isn't given as a value.", "Within 1.5 eV of the Fermi level the density of states, per eV and atom and averaged over about 0.1 eV, is highest (3.51) at the upper end of that range. Unaveraged, it is under 0.002, as in a gap or a very light band, from about −2.68 to −1.43 eV."]}, "run_times": {"this_property": ["Our DFT code, r²SCAN+rVV10 single point with density of states (6 atoms, 8×8×8 k-mesh, 15×15×15 k-mesh for the density of states): 36 s on 16 vCPUs (AMD EPYC)."]}}